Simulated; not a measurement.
{"formula": "Na3Ni(CO3)(PO4)", "space_group": "P2_1/m", "property": "band gap and magnetic moments under pressure", "method": {"name": "r²SCAN+U (U = 2.4 eV on Ni), from cells of slightly less and more volume with the shape and atoms relaxed, at 0 K", "program": "dft", "known_error": "In our tests of r²SCAN on nine mostly stiff crystals without moments, the gap's dE/d ln V was on average 1.0 eV from the measured one and its dE/dP 7 meV per GPa, though a soft crystal's error per GPa can be many times that, and those tests say nothing of a magnet's slopes."}, "notes": ["The remaining notes are on the crystal's structure and ground state.", "In our tests on oxides of divalent Mn or Ni, the gap in r²SCAN with a U was mostly too narrow, by up to 1.8 eV.", "r²SCAN+U can choose the wrong magnetic order, or give one to a crystal that really has none."], "caution": "The crystal's structure or ground state is in some doubt; see the notes after the results.", "structure": {"cell": {"a": 5.097, "b": 6.578, "c": 8.819, "beta": 90.73}, "sites": [["Na", "2e", 0.232, 0.25, 0.0817], ["Na", "4f", 0.2509, 0.5049, 0.7315], ["Ni", "2e", 0.7803, 0.25, 0.6512], ["C", "2e", 0.7249, 0.25, 0.9368], ["P", "2e", 0.2918, 0.25, 0.4152], ["O", "2e", 0.1485, 0.25, 0.5667], ["O", "2e", 0.5176, 0.25, 0.8514], ["O", "2e", 0.5916, 0.25, 0.4474], ["O", "2e", 0.7088, 0.25, 0.0814], ["O", "2e", 0.9506, 0.25, 0.8719], ["O", "4f", 0.2199, 0.0631, 0.3168]], "relaxed_in": "r²SCAN+U (U = 2.4 eV on Ni)", "starting_structure": "a calculated one from the Materials Project"}, "values": {"gap_slope_with_pressure_meV_per_GPa": 16.2, "gap_slope_with_log_volume_eV": -1.18, "least_direct_gap_slope_with_log_volume_eV": -1.13, "log_moment_slope_with_log_volume": 0.01, "hydrostatic_bulk_modulus_GPa": 72.5}, "ground_state": {"method": "r²SCAN+U", "program": "dft", "energy_above_hull_meV_per_atom": 0, "band_gap_eV": 4.31, "magnetic_order": "antiferromagnetic"}, "notes_on_the_results": {"notes": ["With 2% less and more volume (steps of 0.02 in ln V), and the shape and atoms relaxed, in the same magnetic order, the pressure changes by +1.53 and −1.37 GPa, which is a bulk modulus of 72.5 GPa. Each 1% of volume changes a by 0.45%, b by 0.38% and c by 0.17%, and the angles too.", "The r²SCAN+U gap changes by +21 meV when squeezed and by −26 meV when stretched, so dE/d ln V is −1.18 eV and dE/dP is 16.2 meV per GPa.", "The least direct gap changes by +20 meV when squeezed and by −25 meV when stretched, so its dE/d ln V is −1.13 eV and its dE/dP is 15.6 meV per GPa.", "The integral of the spin density's size, which is 0.16 μB per atom, changes by −0.01% when squeezed and by +0.01% when stretched, so d ln m/d ln V is 0.01.", "The remaining notes are on the crystal's structure and ground state.", "Learned potentials relaxed some other structures of this formula and put them higher, and DFT didn't calculate them, so one may still be lower."]}, "run_times": {"this_property": ["r²SCAN+U relaxation in a fixed cell, 11 runs (52 atoms, 72 k-points, spin-polarised): from 90 s (3 steps) to 3.9 min (6 steps) on 16 vCPUs (AMD EPYC), summing to 25 min.", "r²SCAN+U single point with band energies, 3 runs (52 atoms, 72 k-points, bands at 56 k-points, spin-polarised): 81 to 89 s each on 16 vCPUs (AMD EPYC), summing to 4.2 min.", "Together these used 7.7 vCPU-hours."]}}